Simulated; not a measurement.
{"formula": "CuSO4", "space_group": "Pnma", "property": "relaxed structure and ground state", "method": {"name": "B3LYP", "program": "dft", "in_general": "The crystal is relaxed with density functional theory in a plane-wave PAW code, using B3LYP, a hybrid functional that was fitted to molecules, with a fifth of exact exchange, with spin. DFT starts from a learned potential's guess (PET-MAD or PET-OMat) where that lies near the starting structure, and from the starting structure too where the guess goes far. A few collinear magnetic orders are tried wherever a moment survives, and the relaxation keeps the starting symmetry unless such an order lowers it. All this is at 0 K, for perfectly ordered crystals, without zero-point energy, spin–orbit coupling, a Hubbard U or long-range dispersion forces. Here r²SCAN relaxes each crystal first and searches its magnetic orders. B3LYP then relaxes it again on a coarser k-mesh, and its energy is corrected to the usual mesh by the change that r²SCAN shows between the two. In HSE06, where we tested it, that leaves an error of about 2 meV per atom in an insulator, and up to 20 in a metal. Where both functionals give a crystal no moments and a gap of over 0.15 eV, and r²SCAN shows that the coarser mesh displaces its structure, that is corrected in the same way."}, "values": {"volume_Å3_per_atom": 12.0, "density_g_per_cm3": 3.68, "formation_energy_eV_per_atom": -1.162, "band_gap_eV": 3.61, "least_direct_gap_eV": 3.68, "magnetic_order": "antiferromagnetic", "net_spin_moment_μB_per_formula_unit": 0.0, "largest_atomic_spin_moment_μB": 0.77}, "structure": {"cell": {"a": 8.442, "b": 6.834, "c": 4.99}, "sites": [["Cu", "4a", 0, 0, 0], ["S", "4c", 0.1847, 0.25, 0.4343], ["O", "4c", 0.1233, 0.25, 0.7053], ["O", "4c", 0.366, 0.25, 0.4374], ["O", "8d", 0.1391, 0.0708, 0.2894]], "relaxed_in": "B3LYP", "starting_structure": "a measured one from the Crystallography Open Database", "before_relaxation": {"space_group": "Pnma", "cell": {"a": 8.409, "b": 6.709, "c": 4.833}, "sites": [["Cu", "4a", 0, 0, 0], ["S", "4c", 0.1836, 0.25, 0.4498], ["O", "4c", 0.1293, 0.25, 0.7353], ["O", "4c", 0.3646, 0.25, 0.4385], ["O", "8d", 0.1328, 0.0674, 0.3083]]}}, "measured": ["Measured at an unlisted temperature: a = 8.409 Å, b = 6.709 Å and c = 4.833 Å (Wildner and Giester, Mineralogy and Petrology, 1988; COD 9009830). The relaxed volume is 5.6% larger. In the measured cell, the relaxed fractional coordinates put every atom within 0.16 Å of its measured place."], "notes_on_the_results": {"notes": ["Relaxed CuSO₄: space group Pnma, 24 atoms in the primitive cell, 12.00 Å³ per atom, 3.68 g/cm³", "Neighbours: Cu has 6 O (2 at 1.92, 2 at 2.07 and 2 at 2.48 Å) [CuO₆ octahedron, uneven bonds, angles 76 to 104°]. S has 4 O (1 at 1.45, 2 at 1.47 and 1 at 1.53 Å). O1 has 1 S at 1.45 Å and 2 Cu at 2.48 Å. O2 has 1 S at 1.53 Å and 2 Cu at 2.07 Å. O3 has 1 S at 1.47 Å and 1 Cu at 1.92 Å (S–O–Cu 137°). The shortest Cu–Cu distance is 3.42 Å.", "Formation energy: −1.162 eV per atom, from fcc Cu (space group Fm-3m), orthorhombic S₈ (space group Fddd) and O₂ molecules.", "Magnetism: antiferromagnetic, with no net moment. Spins are opposed in all of the Cu–Cu pairs at 3.42 Å and in none at 4.90 Å. The spins form alternating (010) layers, 3.4 Å apart. The moments within atomic spheres, whose radii are about 0.4 of each atom's shortest bond and so grow with it, are Cu ±0.77 μB. r²SCAN searched the magnetic orders from 16 collinear starts, and its best with opposed spins was then relaxed in B3LYP, as were parallel spins. In B3LYP it lies 11.0 meV per Cu below them. In r²SCAN itself, the best order with opposed spins lies 14.6 meV per Cu below parallel spins.", "r²SCAN had relaxed the crystal to 11.35 Å³ per atom.", "Band gap (B3LYP): 3.61 eV, indirect, from a point near k = (0, 0, 0.43) to the zone-boundary point k = (0, 0.5, 0). The least direct gap is 3.68 eV, at Γ. On this structure r²SCAN's gap is 1.17 eV, and its least direct gap is 1.26 eV. Here k is in the reciprocal axes of the conventional cell."]}, "run_times": {"this_calculation": ["r²SCAN single point, 9 runs (24 atoms): from 9 s (54 k-points, light settings) to 40 s (48 k-points, spin-polarised, light settings) on 4 vCPUs (AMD EPYC), summing to 4.1 min.", "r²SCAN single point, 19 runs (spin-polarised): from 7 s (24 atoms, 54 k-points, light settings) to 46 s (24 atoms, 144 k-points) on 16 vCPUs, summing to 7.3 min.", "r²SCAN relaxation, 2 runs (24 atoms, spin-polarised): 70 s (36 k-points, 7 steps) and 2.6 min (72 k-points, 9 steps) on 16 vCPUs (Intel Xeon).", "B3LYP single point, 4 runs (24 atoms, 24 k-points, spin-polarised): 1.8 to 3.7 min each on 16 vCPUs, summing to 11 min.", "PBEsol+U single point, 5 runs (24 atoms, 12 k-points, spin-polarised): 9 to 33 s each on 4 vCPUs (AMD EPYC), summing to 78 s.", "PBEsol+U search for the lowest filling of the orbitals, 2 runs (24 atoms, 12 k-points, spin-polarised, light settings): 9 to 50 s each on 4 vCPUs (AMD EPYC).", "B3LYP relaxation, 2 runs (24 atoms, 24 k-points, spin-polarised): 12 min (8 steps) and 23 min (9 steps) on 16 vCPUs.", "r²SCAN single point with band energies, 3 runs (24 atoms, 144 k-points, spin-polarised): from 29 s (bands at 96 k-points) to 36 s (bands at 54 k-points) on 16 vCPUs, summing to 96 s.", "B3LYP single point with band energies (24 atoms, 45 k-points, bands at 4 k-points, spin-polarised): 4.7 min on 16 vCPUs (AMD EPYC).", "Together these used 17 vCPU-hours."]}}